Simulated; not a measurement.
{"formula": "RbCdInI4", "space_group": "P2_1/m", "property": "orbital make-up of the electronic states", "method": {"name": "r²SCAN+rVV10, with Löwdin's projections of the states", "program": "our DFT code", "known_error": "In our tests on 61 crystals, our DFT code and VASP agreed within 0.05 eV on a centre and 1 point on a share nine times in ten, but another choice of orbitals often changes a share by 10 to 60% of itself, and typically moves a centre by 0.1 eV, or by 0.3 for an early metal's d and 0.7 for a metal's p."}, "notes": ["Our DFT code projects the states on free atoms' orbitals, made orthogonal by Löwdin's method, and our own script averages over energy, so counts and shares are approximate.", "A shell's centre is the mean energy of the middle 80% of its filled states, over all its element's atoms, and its marks are the means around their 10% and 90% points. Its count includes its share of the bonds, so a formally empty shell has one too.", "In our tests against measurement (in arXiv:1505.05245 and arXiv:2007.11150), r²SCAN put the d states of Zn and Cd 1.6 to 3.2 eV too high.", "Energies are from the valence-band top, and states are counted down to −17 eV. A shell may have gaps between its marks, so its centre is a mean and needn't be a level. Weight in a distant band can pull a mark far out, and the centre too.", "The shares of the highest filled and the lowest empty state are means over any states that are degenerate with them. Those within 0.3 eV can differ, since a flatter band nearby can outweigh that state.", "These states are calculated without spin–orbit coupling, which would split I 5p, In 5p and Rb 4p.", "The remaining notes are on the crystal's structure and ground state.", "The gap of a halide in r²SCAN+rVV10 is typically 25 to 35% too narrow, by our tests."], "caution": "Some of these results are doubtful; see the notes after them.", "structure": {"cell": {"a": 8.021, "b": 8.066, "c": 9.548, "beta": 108.07}, "sites": [["Rb", "2e", 0.222, 0.25, 0.0537], ["Cd", "2e", 0.7668, 0.25, 0.2075], ["In", "2e", 0.2413, 0.25, 0.5601], ["I", "2e", 0.5706, 0.25, 0.3996], ["I", "2e", 0.5927, 0.25, 0.9055], ["I", "4f", -0.0151, 0.0091, 0.7242]], "relaxed_in": "r²SCAN+rVV10", "starting_structure": "a calculated one from the Alexandria database"}, "values": {"filled_shells": {"Rb 4p": {"electrons_per_atom": 6.0, "centre_eV": -10.28, "lower_mark_eV": -10.3, "upper_mark_eV": -10.2}, "Cd 4d": {"electrons_per_atom": 10.0, "centre_eV": -7.99, "lower_mark_eV": -8.0, "upper_mark_eV": -7.9}, "In 5s": {"electrons_per_atom": 2.0, "centre_eV": -2.5, "lower_mark_eV": -4.2, "upper_mark_eV": -0.2}, "In 5p": {"electrons_per_atom": 0.9, "centre_eV": null, "lower_mark_eV": null, "upper_mark_eV": -1.2}, "I 5p": {"electrons_per_atom": 5.5, "centre_eV": -1.52, "lower_mark_eV": -3.2, "upper_mark_eV": -0.6}}, "shares_within_0.3_eV_of_the_valence_band_top_percent": {"I 5p": 63, "In 5s": 33, "In 5p": 1, "Cd 4d": 1, "the rest": 3}, "shares_within_0.3_eV_of_the_conduction_band_bottom_percent": {"In 5p": 34, "I 5p": 19, "In 5s": 1, "the rest": 46}, "shares_of_the_highest_filled_state_percent": {"I 5p": 62, "In 5s": 34, "In 5p": 1, "Cd 4d": 1, "the rest": 2}, "shares_of_the_lowest_empty_state_percent": {"In 5p": 36, "I 5p": 15, "In 5s": 2, "the rest": 48}}, "ground_state": {"method": "r²SCAN+rVV10", "program": "our DFT code", "energy_above_hull_meV_per_atom": 37, "magnetic_order": "none"}, "notes_on_the_results": {"notes": ["Part of In 5p lies far down, among the s bands, which pull its lower mark down to −12.0 eV, and can pull its centre too, which comes out at −3.58 eV, so neither is given as a value.", "The highest energy at which Rb 4p holds most of the states is −10.18 eV, and the next band begins 2.15 eV above that.", "The rest of the states lies in shells that aren't named, such as most elements' outer s, or in no orbital, as between the atoms. At the conduction-band bottom it is so large that the named shells are a poor description. Most metals' empty p shells aren't projected on, so their neighbours' counts and shares take in part of that weight."]}, "run_times": {"this_property": ["Our DFT code, r²SCAN+rVV10 single point with density of states (14 atoms, 36 k-points, 336-point k-mesh for the density of states): 1.9 min on 16 vCPUs (Intel Xeon)."]}}